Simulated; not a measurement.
{"formula": "Rh4AuZnGa2", "space_group": "P4/mmm", "property": "orbital make-up of the electronic states", "method": {"name": "r²SCAN, with Löwdin's projections of the states", "program": "our DFT code", "known_error": "In our tests on 61 crystals, our DFT code and VASP agreed within 0.05 eV on a centre and 1 point on a share nine times in ten, but another choice of orbitals often changes a share by 10 to 60% of itself, and typically moves a centre by 0.1 eV, or by 0.3 for an early metal's d and 0.7 for a metal's p."}, "notes": ["Our DFT code projects the states on free atoms' orbitals, made orthogonal by Löwdin's method, and our own script averages over energy, so counts and shares are approximate.", "A shell's centre is the mean energy of the middle 80% of its filled states, over all its element's atoms, and its marks are the means around their 10% and 90% points. Its count includes its share of the bonds, so a formally empty shell has one too.", "In our tests against measurement (in arXiv:1505.05245 and arXiv:2007.11150), r²SCAN put the d states of Zn and Cd 1.6 to 3.2 eV too high.", "Energies are from the Fermi level, and states are counted down to −12 eV, or −17 for Zn 3d, Ga 4s and Ga 4p. A shell may have gaps between its marks, so its centre is a mean and needn't be a level. Weight in a distant band can pull a mark far out, and the centre too.", "Densities of states are of both spins, and are converged to about 5%, except beside narrow peaks and in dips. Those at the Fermi level are averaged over about 0.1 eV, so beside a steep edge they take in its tail.", "The rest of the states lies in shells that aren't named, such as most elements' outer s, or in no orbital, as between the atoms. Most metals' empty p shells aren't projected on, so their neighbours' counts and shares take in part of that weight.", "These states are calculated without spin–orbit coupling, which would split Au 5d."], "values": {"filled_shells": {"Rh 4d": {"electrons_per_atom": 8.5, "centre_eV": -2.26, "lower_mark_eV": -5.1, "upper_mark_eV": -0.6}, "Au 5d": {"electrons_per_atom": 9.6, "centre_eV": -4.6, "lower_mark_eV": -5.9, "upper_mark_eV": -1.4}, "Zn 3d": {"electrons_per_atom": 10.0, "centre_eV": -7.06, "lower_mark_eV": -7.3, "upper_mark_eV": -6.1}, "Ga 4s": {"electrons_per_atom": 1.2, "centre_eV": -7.11, "lower_mark_eV": -8.9, "upper_mark_eV": -2.6}, "Ga 4p": {"electrons_per_atom": 2.2, "centre_eV": -3.92, "lower_mark_eV": -6.7, "upper_mark_eV": -1.2}}, "states_at_the_fermi_level_per_eV_per_atom": 0.79, "mean_states_per_eV_per_atom_in_ranges_from_the_fermi_level": {"−1.5 to 0 eV": 1.12, "−0.3 to 0 eV": 0.99, "0 to 0.3 eV": 0.5, "0 to 1.5 eV": 0.34}, "shares_at_the_fermi_level_percent": {"Rh 4d": 81, "Au 5d": 10, "Ga 4p": 4, "Ga 4s": 1, "the rest": 4}, "states_at_the_fermi_level_per_eV_per_atom_of_its_element": {"Rh 4d": 1.27, "Au 5d": 0.61, "Zn 3d": 0.015, "Ga 4s": 0.033, "Ga 4p": 0.14}}, "structure": {"cell": {"a": 4.263, "c": 6.198}, "sites": [["Rh", "4i", 0, 0.5, 0.2633], ["Au", "1a", 0, 0, 0], ["Zn", "1d", 0.5, 0.5, 0.5], ["Ga", "1b", 0, 0, 0.5], ["Ga", "1c", 0.5, 0.5, 0]], "relaxed_in": "r²SCAN", "starting_structure": "a calculated one from the Open Quantum Materials Database"}, "ground_state": {"method": "r²SCAN", "program": "our DFT code", "energy_above_hull_meV_per_atom": 109, "magnetic_order": "none"}, "notes_on_the_results": {"notes": ["Within 1.5 eV of the Fermi level the density of states, per eV and atom and averaged over about 0.1 eV, is highest (1.63) at −1.35 eV. It stays above half of that from −2.73 to −0.68 eV, which reaches beyond those 1.5 eV. Within 1.5 eV of the Fermi level it is lowest (0.15) at +0.55 eV."]}, "run_times": {"this_property": ["Our DFT code, r²SCAN single point with density of states (8 atoms, 384 k-points, 2,816-point k-mesh for the density of states): 20 s on 16 vCPUs (Intel Xeon)."]}}